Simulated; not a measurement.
{"formula": "RbAlBr4", "space_group": "Pnma", "property": "electric field gradients and quadrupole couplings", "method": {"name": "r²SCAN+rVV10", "program": "dft", "known_error": "In our tests on 74 crystals, 83 quadrupole couplings of various elements lay typically 10% from the measured ones, and within 25% four times in five, though small ones can be far off."}, "notes": ["The gradients are for atoms at rest. Vzz is the tensor's principal value of largest size. A coupling is the size of eQVzz/h, for the isotope's tabulated quadrupole moment Q (Stone, IAEA, INDC(NDS)-0833, 2021). A site's number counts its element's sites in the structure's order.", "The remaining notes are on the crystal's structure and ground state.", "The gap of a halide in r²SCAN+rVV10 is typically 25 to 35% too narrow, by our tests."], "caution": "The crystal's structure or ground state is in some doubt; see the notes after the results.", "values": {"sites": {"Rb": {"Vzz_1e21_V_per_m2": -2.37, "asymmetry": 0.45, "isotope": "87Rb", "quadrupole_coupling_size_MHz": 7.65, "highest_NQR_line_MHz": 3.95}, "Al": {"Vzz_1e21_V_per_m2": -0.26, "asymmetry": 0.71, "isotope": "27Al", "quadrupole_coupling_size_MHz": 0.937, "highest_NQR_line_MHz": 0.26}, "Br1": {"Vzz_1e21_V_per_m2": 26.0, "asymmetry": 0.02, "Vzz_axis": "towards a neighbouring Al", "isotope": "79Br", "quadrupole_coupling_size_MHz": 194, "highest_NQR_line_MHz": 97.1}, "Br2": {"Vzz_1e21_V_per_m2": 28.4, "asymmetry": 0.01, "Vzz_axis": "towards a neighbouring Al", "isotope": "79Br", "quadrupole_coupling_size_MHz": 212, "highest_NQR_line_MHz": 106}, "Br3": {"Vzz_1e21_V_per_m2": 25.4, "asymmetry": 0.09, "Vzz_axis": "towards a neighbouring Al", "isotope": "79Br", "quadrupole_coupling_size_MHz": 190, "highest_NQR_line_MHz": 94.9}}}, "structure": {"cell": {"a": 11.342, "b": 7.406, "c": 9.903}, "sites": [["Rb", "4c", 0.1892, 0.25, 0.1995], ["Al", "4c", 0.0672, 0.25, 0.6881], ["Br", "4c", 0.2381, 0.25, 0.5624], ["Br", "4c", 0.3999, 0.25, 0.943], ["Br", "8d", 0.0697, 0.0003, 0.8278]], "relaxed_in": "r²SCAN+rVV10", "starting_structure": "a calculated one from the Materials Project"}, "ground_state": {"method": "r²SCAN+rVV10", "program": "dft", "energy_above_hull_meV_per_atom": 0, "magnetic_order": "none"}, "notes_on_the_results": {"notes": ["By Löwdin's projections, Br1's p orbital along the axis of Vzz holds 1.64 electrons, and the two across it 1.91 each on average; Br2's p orbital along the axis of Vzz holds 1.65 electrons, and the two across it 1.91 each on average; Br3's p orbital along the axis of Vzz holds 1.65 electrons, and the two across it 1.91 each on average. These counts move charge from anions to cations, so they compare only between sites with like neighbours, and to about 0.03 electron. In our tests such counts followed large changes of a gradient, but not always those of about 10%.", "The remaining notes are on the crystal's structure and ground state.", "The crystal's relaxation moved far from the starting structure."]}, "run_times": {"this_property": ["r²SCAN+rVV10 single point with electric field gradients (24 atoms, 54 k-points): 27 s on 16 vCPUs (Intel Xeon).", "r²SCAN+rVV10 single point (24 atoms, 54 k-points): 34 s on 16 vCPUs (Intel Xeon).", "Together these used 16 vCPU-minutes."]}}